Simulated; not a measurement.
{"material": "Al₃Sc(111) on MgO(001) (rock salt structure)", "family": "metal films on oxides and halides", "design": {"metal": "Al3Sc(111)", "substrate": "MgO(001)"}, "interface": "Al₃Sc(111) on MgO(001) (rock salt structure)", "metal_structure": "L1₂", "model": "A clean film on a clean face, at 0 K. It is strained to a common cell with at least six of its atoms to a layer, and never to a smaller one or a multiple of that, even where the two lattices match, so it usually meets the face at many different sites. The work of adhesion is the work to part them, or twice the metal's surface energy if that is less. The contact angle follows from it by the Young–Dupré equation.", "method": "r²SCAN+rVV10 with PAW at 450 eV, in the DFT code. The learned potential PET-MAD searched for the face's reconstruction and the film's placing, and DFT relaxed the lowest that it found, with the ceramic's lower half held and the film's outer layers rigid. There is no dipole correction. Each material's crystal and surface energy, and an insulator's band edges, were calculated once beforehand, and aren't among this design's timed runs.", "check_against_measurements": {"summary": "The work of adhesion was compared with published wetting, mostly read at second hand (Harding 1970, Ogino 1973, Li 1992, Gladkikh 2015, and others). Nearly all is of liquid drops, whose works were divided by 0.78, the median ratio of the liquids' measured tensions to the calculated surface energies. On 46 pairs, changes were 0.73 J/m² off, against 0.84 for predicting none, but changes of substrate alone were no better than predicting none, and Fe, Co and Ni on silica came out about 1 J/m² too low. So the least change is supported only for a change of metal. A single contact angle, fitted to all pairs, does better, at 0.60. Pairs that reacted in the laboratory were left out, though some are allowed here, such as Ti on MgO. The angle was not scored, and the height and the barrier are unchecked. Three pairs that were found later, on Y₂O₃ and BaTiO₃, were missed by 0.4 to 0.6 J/m², and leave those figures nearly as they are. Only 16 of the listed crystals were compared, so the rest are unchecked, as are films of Sb, Bi and compounds.", "properties": {"work of adhesion": {"bar": "missed, with an error in a change of 0.73 J/m² where at most 0.45 was allowed, and 73% of signs right where 80% were needed", "least_change_taken_as_resolved": "0.8 J/m²"}}, "failed": {"a work of adhesion's change between two substrates": "an error in a change of 0.68 J/m², against a bar of 0.45 and 0.60 for predicting no change"}}, "warnings": ["The film is perfectly ordered, and none of its elements is let gather at a face. Its contact angle is only formal."], "work_of_adhesion_J_per_m2": 0.73, "work_to_part_J_per_m2": 0.73, "work_to_part_before_sides_relax_J_per_m2": 1.16, "work_to_part_by_PET_MAD_J_per_m2": 0.46, "given_back_as_sides_relax_J_per_m2": {"film": 0.21, "ceramic": 0.23}, "contact_angle_degrees": 121, "metal_surface_energy_J_per_m2": 1.5, "ceramic_surface_energy_mean_of_both_faces_J_per_m2": 1.26, "first_layer_above_highest_ceramic_atom_angstrom": 2.5, "first_layer_to_nearest_ceramic_atom": {"Al–O": {"least_angstrom": 1.95, "mean_angstrom": 3.09, "film_atoms": 9, "film_atoms_near_the_least": 2, "near_means_within_angstrom": 0.35}, "Al–Mg": {"least_angstrom": 2.96, "mean_angstrom": 3.04, "film_atoms": 9, "film_atoms_near_the_least": 9, "near_means_within_angstrom": 0.35}, "Sc–O": {"least_angstrom": 2.58, "mean_angstrom": 2.8, "film_atoms": 3, "film_atoms_near_the_least": 2, "near_means_within_angstrom": 0.35}, "Sc–Mg": {"least_angstrom": 3.28, "mean_angstrom": 3.29, "film_atoms": 3, "film_atoms_near_the_least": 3, "near_means_within_angstrom": 0.35}}, "in_the_top_angstrom_of_a_cell_of_the_bare_face": "1 O and 1 Mg", "area_angstrom2": 88.0, "film_principal_strains": [0.0284, -0.0104], "angle_as_laid_between_film_shortest_in_plane_bond_and_face_shortest_repeat_degrees": 0.0, "k_mesh": [4, 2, 1], "electron_barrier_with_HSE06_edges_eV": 2.98, "ceramic_HSE06_gap_on_its_mesh_eV": 6.61, "barrier_range_over_the_middle_atoms_eV": 0.45, "barrier_definition": "The bulk's HSE06 conduction edge, lined up on the electrostatic potential at the slab's middle atoms, less the slab's r²SCAN+rVV10 Fermi level. The range is the span of those atoms' line-ups. That span is between single sites of a thin, relaxed slab, and isn't the mean's error. In 173 test designs the innermost atoms alone moved the mean by at most about 0.25 eV.", "bulk_HSE06_and_r2SCAN_edges_seconds_on_16_CPUs": 3, "crystals": ["Al₃Sc is indexed in Pm-3m, with a = 4.079 Å, as DFT relaxed it. It started from the Materials Project's entry mp-2121, which PET-MAD relaxed first."], "structure_relaxed_by_PET_MAD": {"cell_angstrom": [[-5.933, 0.0, 0.0], [-2.966, -14.832, 0.0], [0.0, 0.0, 27.298]], "elements": ["O", "O", "O", "O", "O", "O", "O", "O", "O", "O", "Mg", "Mg", "Mg", "Mg", "Mg", "Mg", "Mg", "Mg", "Mg", "Mg", "O", "O", "O", "O", "O", "O", "O", "O", "O", "O", "Mg", "Mg", "Mg", "Mg", "Mg", "Mg", "Mg", "Mg", "Mg", "Mg", "O", "O", "O", "O", "O", "O", "O", "O", "O", "O", "Mg", "Mg", "Mg", "Mg", "Mg", "Mg", "Mg", "Mg", "Mg", "Mg", "O", "O", "O", "O", "O", "O", "O", "O", "O", "O", "Mg", "Mg", "Mg", "Mg", "Mg", "Mg", "Mg", "Mg", "Mg", "Mg", "Al", "Al", "Al", "Al", "Al", "Al", "Al", "Al", "Al", "Sc", "Sc", "Sc", "Al", "Al", "Al", "Al", "Al", "Al", "Al", "Al", "Al", "Sc", "Sc", "Sc", "Al", "Al", "Al", "Al", "Al", "Al", "Al", "Al", "Al", "Sc", "Sc", "Sc", "Al", "Al", "Al", "Al", "Al", "Al", "Al", "Al", "Al", "Sc", "Sc", "Sc"], "positions_angstrom": [[-4.45, -10.383, 5.5], [-4.45, -7.416, 5.5], [-4.45, -4.45, 5.5], [-4.45, -1.483, 5.5], [-7.416, -10.383, 5.5], [-1.483, -7.416, 5.5], [-1.483, -4.45, 5.5], [-1.483, -1.483, 5.5], [-4.45, -13.349, 5.5], [-7.416, -13.349, 5.5], [-5.933, -11.866, 5.54], [-5.933, -8.9, 5.54], [-5.933, -5.933, 5.54], [-5.933, -2.967, 5.54], [-2.966, -11.866, 5.54], [-2.966, -8.9, 5.54], [-2.966, -5.933, 5.54], [-2.966, -2.967, 5.54], [-2.966, -0.0, 5.54], [-0.0, -0.0, 5.54], [-5.933, -11.866, 7.622], [-5.933, -8.899, 7.622], [-5.933, -5.933, 7.622], [-5.933, -2.966, 7.622], [-2.966, -11.866, 7.622], [-2.966, -8.899, 7.622], [-2.966, -5.933, 7.622], [-2.966, -2.966, 7.622], [-2.966, 0.0, 7.622], [0.0, 0.0, 7.622], [-4.45, -10.383, 7.622], [-4.45, -7.416, 7.622], [-4.45, -4.45, 7.622], [-4.45, -1.483, 7.622], [-7.416, -10.383, 7.622], [-1.483, -7.416, 7.622], [-1.483, -4.45, 7.622], [-1.483, -1.483, 7.622], [-4.45, -13.349, 7.622], [-7.416, -13.349, 7.622], [-4.454, -10.356, 9.724], [-4.458, -7.45, 9.762], [-4.452, -4.448, 9.7], [-4.463, -1.449, 9.767], [-7.408, -10.356, 9.724], [-1.472, -7.451, 9.762], [-1.478, -4.448, 9.7], [-1.468, -1.448, 9.767], [-4.443, -13.377, 9.726], [-7.42, -13.376, 9.726], [-5.932, -11.862, 9.704], [-5.932, -8.898, 9.695], [-5.932, -5.928, 9.742], [-5.932, -2.971, 9.75], [-2.966, -11.87, 9.698], [-2.965, -8.898, 9.742], [-2.966, -5.93, 9.722], [-2.966, -2.966, 9.722], [-2.965, -0.001, 9.747], [0.001, -0.002, 9.692], [-5.93, -11.844, 11.717], [-5.928, -8.951, 12.112], [-5.93, -5.914, 11.811], [-5.93, -2.99, 11.854], [-2.964, -11.883, 11.691], [-2.962, -8.947, 11.979], [-2.963, -5.934, 11.755], [-2.964, -2.964, 11.741], [-2.962, 0.061, 11.982], [0.005, 0.038, 12.15], [-4.42, -10.452, 11.853], [-4.423, -7.37, 11.924], [-4.422, -4.452, 11.843], [-4.419, -1.528, 11.934], [-7.443, -10.453, 11.854], [-1.505, -7.37, 11.923], [-1.508, -4.453, 11.845], [-1.51, -1.529, 11.934], [-4.468, -13.276, 11.864], [-7.393, -13.275, 11.865], [-8.889, -14.524, 14.107], [-5.924, -9.133, 14.067], [-5.926, -19.253, 14.74], [-4.387, -11.856, 14.65], [-7.38, -6.845, 14.859], [-7.311, -16.825, 14.871], [-7.452, -11.848, 14.653], [-4.472, -6.846, 14.864], [-10.472, -16.822, 14.876], [-5.926, -14.376, 14.561], [-8.893, -9.261, 14.544], [-8.894, -19.202, 14.765], [-5.925, -15.93, 17.066], [-8.889, -11.017, 16.953], [-5.924, -6.073, 17.094], [-7.416, -13.478, 17.003], [-4.443, -8.562, 17.039], [-10.395, -18.433, 17.098], [-4.433, -13.48, 17.003], [-7.406, -8.563, 17.036], [-7.391, -18.433, 17.098], [-8.892, -15.938, 17.112], [-5.924, -11.016, 17.045], [-2.958, -6.084, 17.171], [-5.925, -12.692, 19.442], [-8.892, -7.748, 19.442], [-8.892, -17.636, 19.442], [-10.375, -15.164, 19.442], [-7.408, -10.22, 19.442], [-7.408, -20.108, 19.442], [-7.408, -15.164, 19.442], [-4.442, -10.22, 19.442], [-10.375, -20.108, 19.442], [-8.892, -12.692, 19.442], [-5.925, -7.748, 19.442], [-5.925, -17.636, 19.442], [-8.892, -14.34, 21.798], [-5.925, -9.396, 21.798], [-5.925, -19.284, 21.798], [-4.442, -11.868, 21.798], [-7.408, -6.924, 21.798], [-7.408, -16.812, 21.798], [-7.408, -11.868, 21.798], [-4.442, -6.924, 21.798], [-10.375, -16.812, 21.798], [-5.925, -14.34, 21.798], [-8.892, -9.396, 21.798], [-8.892, -19.284, 21.798]]}, "structure_relaxed_by_DFT": {"cell_angstrom": [[-5.933, 0.0, 0.0], [-2.966, -14.832, 0.0], [0.0, 0.0, 27.298]], "elements": ["O", "O", "O", "O", "O", "O", "O", "O", "O", "O", "Mg", "Mg", "Mg", "Mg", "Mg", "Mg", "Mg", "Mg", "Mg", "Mg", "O", "O", "O", "O", "O", "O", "O", "O", "O", "O", "Mg", "Mg", "Mg", "Mg", "Mg", "Mg", "Mg", "Mg", "Mg", "Mg", "O", "O", "O", "O", "O", "O", "O", "O", "O", "O", "Mg", "Mg", "Mg", "Mg", "Mg", "Mg", "Mg", "Mg", "Mg", "Mg", "O", "O", "O", "O", "O", "O", "O", "O", "O", "O", "Mg", "Mg", "Mg", "Mg", "Mg", "Mg", "Mg", "Mg", "Mg", "Mg", "Al", "Al", "Al", "Al", "Al", "Al", "Al", "Al", "Al", "Sc", "Sc", "Sc", "Al", "Al", "Al", "Al", "Al", "Al", "Al", "Al", "Al", "Sc", "Sc", "Sc", "Al", "Al", "Al", "Al", "Al", "Al", "Al", "Al", "Al", "Sc", "Sc", "Sc", "Al", "Al", "Al", "Al", "Al", "Al", "Al", "Al", "Al", "Sc", "Sc", "Sc"], "positions_angstrom": [[-4.45, -10.383, 5.5], [-4.45, -7.416, 5.5], [-4.45, -4.45, 5.5], [-4.45, -1.483, 5.5], [-7.416, -10.383, 5.5], [-1.483, -7.416, 5.5], [-1.483, -4.45, 5.5], [-1.483, -1.483, 5.5], [-4.45, -13.349, 5.5], [-7.416, -13.349, 5.5], [-5.933, -11.866, 5.54], [-5.933, -8.9, 5.54], [-5.933, -5.933, 5.54], [-5.933, -2.967, 5.54], [-2.966, -11.866, 5.54], [-2.966, -8.9, 5.54], [-2.966, -5.933, 5.54], [-2.966, -2.967, 5.54], [-2.966, -0.0, 5.54], [0.0, -0.0, 5.54], [-5.933, -11.866, 7.622], [-5.933, -8.899, 7.622], [-5.933, -5.933, 7.622], [-5.933, -2.966, 7.622], [-2.966, -11.866, 7.622], [-2.966, -8.899, 7.622], [-2.966, -5.933, 7.622], [-2.966, -2.966, 7.622], [-2.966, 0.0, 7.622], [0.0, 0.0, 7.622], [-4.45, -10.383, 7.622], [-4.45, -7.416, 7.622], [-4.45, -4.45, 7.622], [-4.45, -1.483, 7.622], [-7.416, -10.383, 7.622], [-1.483, -7.416, 7.622], [-1.483, -4.45, 7.622], [-1.483, -1.483, 7.622], [-4.45, -13.349, 7.622], [-7.416, -13.349, 7.622], [-4.454, -10.358, 9.719], [-4.459, -7.45, 9.758], [-4.454, -4.449, 9.694], [-4.463, -1.451, 9.762], [-7.412, -10.358, 9.719], [-1.473, -7.45, 9.758], [-1.478, -4.449, 9.694], [-1.47, -1.451, 9.762], [-4.446, -13.377, 9.722], [-7.42, -13.377, 9.722], [-5.933, -11.862, 9.695], [-5.933, -8.898, 9.702], [-5.933, -5.928, 9.733], [-5.933, -2.973, 9.739], [-2.966, -11.872, 9.69], [-2.966, -8.897, 9.737], [-2.966, -5.933, 9.712], [-2.966, -2.969, 9.71], [-2.966, -0.004, 9.741], [0.0, -0.004, 9.698], [-5.933, -11.846, 11.707], [-5.932, -8.949, 12.062], [-5.933, -5.914, 11.806], [-5.933, -2.991, 11.843], [-2.966, -11.888, 11.686], [-2.966, -8.95, 11.971], [-2.966, -5.936, 11.736], [-2.966, -2.967, 11.723], [-2.966, 0.053, 11.969], [0.002, 0.028, 12.095], [-4.42, -10.453, 11.811], [-4.423, -7.362, 11.89], [-4.418, -4.454, 11.802], [-4.417, -1.538, 11.894], [-7.444, -10.453, 11.812], [-1.509, -7.363, 11.89], [-1.514, -4.454, 11.801], [-1.515, -1.538, 11.895], [-4.473, -13.281, 11.819], [-7.392, -13.281, 11.818], [-8.899, -14.549, 14.036], [-5.93, -9.15, 14.003], [-5.931, -19.283, 14.686], [-4.385, -11.902, 14.612], [-7.388, -6.875, 14.839], [-7.303, -16.846, 14.848], [-7.469, -11.898, 14.614], [-4.469, -6.873, 14.839], [-10.488, -16.845, 14.849], [-5.929, -14.405, 14.538], [-8.896, -9.296, 14.529], [-8.895, -19.229, 14.744], [-5.928, -15.931, 17.074], [-8.894, -11.024, 16.96], [-5.928, -6.085, 17.087], [-7.419, -13.47, 17.019], [-4.45, -8.554, 17.047], [-10.406, -18.424, 17.095], [-4.434, -13.469, 17.018], [-7.402, -8.553, 17.047], [-7.38, -18.423, 17.095], [-8.894, -15.936, 17.084], [-5.926, -11.009, 17.016], [-2.961, -6.081, 17.16], [-5.927, -12.666, 19.443], [-8.894, -7.722, 19.443], [-8.894, -17.61, 19.443], [-10.377, -15.138, 19.443], [-7.41, -10.194, 19.443], [-7.41, -20.082, 19.443], [-7.41, -15.138, 19.443], [-4.444, -10.194, 19.443], [-10.377, -20.082, 19.443], [-8.894, -12.666, 19.443], [-5.927, -7.722, 19.443], [-5.927, -17.61, 19.443], [-8.894, -14.314, 21.798], [-5.927, -9.37, 21.798], [-5.927, -19.258, 21.798], [-4.444, -11.842, 21.798], [-7.41, -6.898, 21.798], [-7.41, -16.786, 21.798], [-7.41, -11.842, 21.798], [-4.444, -6.898, 21.798], [-10.377, -16.786, 21.798], [-5.927, -14.314, 21.798], [-8.894, -9.37, 21.798], [-8.894, -19.258, 21.798]]}, "notes_on_the_results": {"warnings": ["The ceramic's top, from which the height is taken, is at its highest O, and 0.24 Å above the bare face's. Of the atoms in its outer 1 Å, 4 of 10 O have risen by 0.12 to 0.25 Å and 4 of 10 O have sunk by 0.11 to 0.16 Å. The rest have kept their heights within 0.1 Å."]}, "run_times": ["search of a film's placings with PET-MAD (128 atoms): 127 s on 16 vCPUs (AMD EPYC).", "r²SCAN+rVV10 relaxation of a slab, 5 runs (48 to 128 atoms): 48 to 280 s each on 16 vCPUs (AMD EPYC).", "r²SCAN+rVV10 levels of a slab (128 atoms): 62 s on 16 vCPUs (AMD EPYC)."]}